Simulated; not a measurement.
{"formula": "Sr2MgNiIn6", "space_group": "P-3m1", "property": "electric field gradients and quadrupole couplings", "method": {"name": "r²SCAN", "program": "our DFT code", "known_error": "In our tests on 74 crystals, 83 quadrupole couplings of various elements lay typically 10% from the measured ones, and within 25% four times in five, though small ones can be far off."}, "notes": ["The gradients are for atoms at rest. Vzz is the tensor's principal value of largest size. A coupling is the size of eQVzz/h, for the isotope's tabulated quadrupole moment Q (Stone, IAEA, INDC(NDS)-0833, 2021).", "Spin–orbit coupling is left out, which can move the gradients at and beside In. In our tests it moved some heavy elements' by next to nothing, and Bi's in Bi₂Se₃ by over half.", "The gradient at Ni is less sure than the known error says. In our repeats of gradients over 0.3 × 10²¹ V/m² that passed our other checks, our DFT code's and VASP's sizes differed by over a quarter at 17 of 48 sites of Ni and 12 of 44 of Ir, against 4% of all others."], "caution": "Some of these results are doubtful; see the notes after them.", "structure": {"cell": {"a": 6.959, "c": 6.278}, "sites": [["Sr", "2d", "1/3", "2/3", 0.1636], ["Mg", "1a", 0, 0, 0], ["Ni", "1b", 0, 0, 0.5], ["In", "6i", 0.1891, 0.8109, 0.6837]], "relaxed_in": "r²SCAN", "starting_structure": "a calculated one from the Alexandria database"}, "values": {"sites": {"Sr": {"Vzz_1e21_V_per_m2": -0.63, "asymmetry": 0.0, "isotope": "87Sr", "quadrupole_coupling_size_MHz": 4.66, "highest_NQR_line_MHz": 0.776}, "Mg": {"Vzz_1e21_V_per_m2": -0.5, "asymmetry": 0.0, "isotope": "25Mg", "quadrupole_coupling_size_MHz": 2.4, "highest_NQR_line_MHz": 0.719}, "Ni": {"Vzz_1e21_V_per_m2": 0.13, "asymmetry": 0.0, "isotope": "61Ni", "quadrupole_coupling_size_MHz": 0.499, "highest_NQR_line_MHz": 0.25}, "In": {"Vzz_1e21_V_per_m2": -8.88, "asymmetry": 0.29, "Vzz_axis": "towards a neighbouring Ni", "isotope": "115In", "quadrupole_coupling_size_MHz": 166, "highest_NQR_line_MHz": 27.4}}}, "ground_state": {"method": "r²SCAN", "program": "our DFT code", "energy_above_hull_meV_per_atom": 83, "magnetic_order": "none"}, "notes_on_the_results": {"notes": ["By Löwdin's projections, In's p orbital along the axis of Vzz holds 0.74 electrons, and the two across it 0.73 each on average. These counts move charge from anions to cations, so they compare only between sites with like neighbours, and to about 0.03 electron. In our tests an imbalance of under 0.2 electron followed the gradient poorly.", "At Sr, Mg and Ni, a coarser mesh of k-points may change the gradient by up to a quarter, or by 0.04 × 10²¹ V/m² where it is small."]}, "run_times": {"this_property": ["Our DFT code, r²SCAN single point with electric field gradients, 2 runs (10 atoms): 18 s (810 k-points) and 26 s (1,911 k-points) on 16 vCPUs (AMD EPYC).", "Our DFT code, r²SCAN single point (10 atoms, 384 k-points): 41 s on 4 vCPUs (AMD EPYC).", "Together these used 14 vCPU-minutes."]}}